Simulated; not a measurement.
{"formula": "NaHgIn", "space_group": "P-6m2", "property": "electric field gradients and quadrupole couplings", "method": {"name": "r²SCAN", "program": "dft", "known_error": "These runs use's own PAW data, which differ from the ground state's."}, "notes": ["The gradients are for atoms at rest. Vzz is the tensor's principal value of largest size. A coupling is the size of eQVzz/h, for the isotope's tabulated quadrupole moment Q (Stone, IAEA, INDC(NDS)-0833, 2021).", "Spin–orbit coupling is left out, which can move the gradients at and beside Hg and In. In our tests it moved some heavy elements' by next to nothing, and Bi's in Bi₂Se₃ by over half.", "We haven't compared a gradient at Hg with measurement, so the known error doesn't cover it."], "caution": "Some of these results are doubtful; see the notes after them.", "values": {"sites": {"Na": {"Vzz_1e21_V_per_m2": 0.14, "asymmetry": 0.0, "isotope": "23Na", "quadrupole_coupling_size_MHz": 0.362, "highest_NQR_line_MHz": 0.181}, "Hg": {"Vzz_1e21_V_per_m2": 34.3, "asymmetry": 0.0, "Vzz_axis": "along c", "isotope": "201Hg", "quadrupole_coupling_size_MHz": 321, "highest_NQR_line_MHz": 161}, "In": {"Vzz_1e21_V_per_m2": 8.64, "asymmetry": 0.0, "isotope": "115In", "quadrupole_coupling_size_MHz": 161, "highest_NQR_line_MHz": 26.9}}}, "structure": {"cell": {"a": 5.018, "c": 3.419}, "sites": [["Na", "1a", 0, 0, 0], ["Hg", "1d", "1/3", "2/3", 0.5], ["In", "1f", "2/3", "1/3", 0.5]], "relaxed_in": "r²SCAN", "starting_structure": "a calculated one from the Open Quantum Materials Database"}, "ground_state": {"method": "r²SCAN", "program": "dft", "energy_above_hull_meV_per_atom": 0, "magnetic_order": "none"}, "notes_on_the_results": {"notes": ["At Na and In, a coarser mesh of k-points may change the gradient by up to a quarter, or by 0.04 × 10²¹ V/m² where it is small."]}, "run_times": {"this_property": ["r²SCAN single point with electric field gradients (3 atoms, 15,972 k-points): 75 s on 4 vCPUs (Intel Xeon).", "r²SCAN single point with electric field gradients on a coarser k-mesh as a check (3 atoms, 6,144 k-points): 36 s on 4 vCPUs (Intel Xeon).", "Together these used 7.4 vCPU-minutes."]}}